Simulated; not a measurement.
{"conductor": "RuAl (CsCl type)", "boundary": "Σ5 (310)[001] symmetric tilt boundary", "disorientation_deg": 36.9, "guest": "S in place of Al", "series": ["The resistance that guests add to the Σ5 (310)[001] symmetric tilt boundary of RuAl (CsCl type)", "The resistance that S adds to conductors' grain boundaries"], "method": "Landauer transmission at zero bias between two semi-infinite perfect crystals, from plane-wave PAW DFT in our DFT code, in r²SCAN, PBEsol and LAK (the meta-GGA of Lebeda, Aschebrock and Kümmel), all on one structure. The junction's potential comes from a slab of 102 atoms, with about 15 Å or more of each crystal, k-points that span 38 Å or more, a Gaussian smearing of 0.1 eV and no search for lower electronic states. Each crystal's potential comes from a bulk run of its own. The plane waves fade out smoothly around 450 eV in r²SCAN, 360 eV in PBEsol and 570 eV in LAK. The conductance per area, G, is averaged over the electrons' energies at 300 K, with the atoms at rest, and is summed over 616 inequivalent k-points in r²SCAN, which the program refined. With G₁ and G₂ the perfect crystals' ballistic conductances, the specific resistance is 1/G − (1/G₁ + 1/G₂)/2, a formula that takes the arriving electrons' directions to be randomised. 1 fΩ m² is 10⁻¹⁵ Ω m². Those sizes and methods are of the cell with 3.55 guests per nm². The clean boundary has the same cutoffs, in its own repeat.", "structure_found_by": "The clean boundary is flat, ordered and at 0 K. 759 trials on interatomic potentials, ranked by the learned potential PET-MAD, proposed its forms, at the crystal's own composition. r²SCAN relaxed the best in a periodic bicrystal, whose boundaries are about 13 Å apart, and this is the lowest that ended soundly, or the simplest that ties with it. It was then set between two perfect crystals at r²SCAN's lattice, which were held at the offset of that bicrystal's grains, and r²SCAN relaxed the 18 Å between them again, in a slab with about 7 Å or more of each. At 1.18 guests per nm², a learned potential proposed the guest's sites, r²SCAN relaxed 6 of them, and the lowest sound one was taken. Each denser cell starts from that site in a smaller repeat, with no new search, so it needn't be the lowest form at its coverage, and whether it would form wasn't calculated. Every cell was relaxed as a bicrystal with guests at one of its two boundaries, whose grains could part and slide, and then between perfect crystals as the clean one was. The guests are an ordered array, and not a random one. The dilute guest had no moment over 0.1 μB, so no cell has spin.", "tests": "On 15 ordered grain boundaries in 11 conductors, 25 Å of each crystal in the slab changed the resistance by at most 0.5%. Relaxing a region about 10 Å thicker around each of those boundaries changed its resistance by at most 2%. As a second code, SIESTA with TBtrans repeated 200 of our smaller ordered boundaries in PBEsol, on the same structures and by the same formula. Of those, 95 had a guest, and 183 were drawn at random. It gave no result on 2 more. Our DFT code's whole resistance differed from SIESTA's by a median 1.3%, and by at most 20%. In seven null tests, in which the guest was the host's own atom in a shaken supercell, the resistance came within 1.5% of the clean boundary's, and our margin for a real change is twice that. Without the refined run, what the guests add in the main method moved by a median 0.2% of the clean boundary's resistance, and by at most 3%, in 51 cells of 19 cases. A null test at copper's coherent twin was then 3.6% off, so without that run the margin is 7% at a boundary that reflects under a tenth.", "lab_check": "We found no usable measurement of what a known amount of an impurity adds to a boundary's resistance. On elemental metals' clean boundaries this method missed its lab check, as in earlier studies, since real polycrystals resisted up to several times as much.", "the_dilute_site": {"about": "In r²SCAN, PBEsol and RPBE, on r²SCAN's structures, scaled to each method's lattice, at a fixed length and at 0 K. A negative energy favours the boundary over the guest's lowest such site in the bulk. In 20 tests, twice the area moved such an energy by about 0.04 eV on average (3 to 6% of the mean size), and by 0.2 eV at most. The lab check above isn't of these energies.", "sort": "in place of Al", "distance_from_the_boundary's_plane_A": 0.77, "segregation_energy_eV": {"r²SCAN": -0.81, "PBEsol": -0.83, "RPBE": -0.96}}, "by_coverage": [{"guests_per_nm2": 1.18, "guests'_spacing_along_their_rows_and_between_those_A": [8.9, 9.5], "doubts": ["Some of these results are doubtful; see the notes after them."], "results": {"r²SCAN": {"specific_resistance_fOhm_m2": 2.39, "conductance_per_fOhm_m2": 0.3165, "perfect_crystal's_ballistic_conductance_per_fOhm_m2": 1.31, "percent_of_channels_reflected": 75.8, "program's_estimate_of_the_k_sum's_error_in_the_conductance_percent": 0.6}, "PBEsol": {"specific_resistance_fOhm_m2": 2.25, "conductance_per_fOhm_m2": 0.3319, "perfect_crystal's_ballistic_conductance_per_fOhm_m2": 1.31, "percent_of_channels_reflected": 74.7, "program's_estimate_of_the_k_sum's_error_in_the_conductance_percent": 0.7}, "LAK": {"specific_resistance_fOhm_m2": 2.56, "conductance_per_fOhm_m2": 0.3, "perfect_crystal's_ballistic_conductance_per_fOhm_m2": 1.3, "percent_of_channels_reflected": 76.9, "program's_estimate_of_the_k_sum's_error_in_the_conductance_percent": 0.7}}, "clean_boundary's_specific_resistance_fOhm_m2": {"r²SCAN": 2.39, "PBEsol": 2.24, "LAK": 2.57}, "added_resistance_fOhm_m2": {"r²SCAN": 0.0, "PBEsol": 0.01, "LAK": 0.0}, "added_as_percent_of_the_clean": {"r²SCAN": 0, "PBEsol": 0, "LAK": 0}, "agreement": "The change is within our margin of 3% in every method.", "in_r²SCAN": {"guest's_neighbours_within_1.25_times_its_shortest_bonds_A": {"Ru": [2.3, 2.3, 2.34, 2.34], "Al": [2.56, 2.68, 2.71]}, "widening_over_the_clean_boundary_A": 0.02, "grains'_slide_from_the_start_A": 0.06, "largest_change_in_a_distance_under_3.5_A_from_the_start_A": 0.03, "guest's_Bader_charge_e": -0.89}, "notes_on_the_results": {"doubts": ["In r²SCAN and PBEsol and LAK this cell or the clean one lacks the second, refined self-consistent run, so their difference is less sure.", "In the transmission's longer slab r²SCAN leaves a force of 0.11 eV/Å on a relaxed atom."]}}, {"guests_per_nm2": 3.55, "guests'_spacing_along_their_rows_and_between_those_A": [3.0, 9.4], "doubts": ["Some of these results are doubtful; see the notes after them."], "results": {"r²SCAN": {"specific_resistance_fOhm_m2": 2.52, "conductance_per_fOhm_m2": 0.3045, "perfect_crystal's_ballistic_conductance_per_fOhm_m2": 1.31, "percent_of_channels_reflected": 76.7, "program's_estimate_of_the_k_sum's_error_in_the_conductance_percent": 0.8}, "PBEsol": {"specific_resistance_fOhm_m2": 2.33, "conductance_per_fOhm_m2": 0.3238, "perfect_crystal's_ballistic_conductance_per_fOhm_m2": 1.31, "percent_of_channels_reflected": 75.4, "program's_estimate_of_the_k_sum's_error_in_the_conductance_percent": 0.8}, "LAK": {"specific_resistance_fOhm_m2": 2.74, "conductance_per_fOhm_m2": 0.2854, "perfect_crystal's_ballistic_conductance_per_fOhm_m2": 1.3, "percent_of_channels_reflected": 78.1, "program's_estimate_of_the_k_sum's_error_in_the_conductance_percent": 0.8}}, "clean_boundary's_specific_resistance_fOhm_m2": {"r²SCAN": 2.39, "PBEsol": 2.24, "LAK": 2.57}, "added_resistance_fOhm_m2": {"r²SCAN": 0.13, "PBEsol": 0.08, "LAK": 0.17}, "added_as_percent_of_the_clean": {"r²SCAN": 5, "PBEsol": 4, "LAK": 6}, "agreement": "All 3 methods with a value have it raise the resistance, by 4% to 6%.", "in_r²SCAN": {"guest's_neighbours_within_1.25_times_its_shortest_bonds_A": {"Ru": [2.31, 2.32, 2.37, 2.37], "Al": [2.5, 2.6, 2.83]}, "widening_over_the_clean_boundary_A": 0.03, "grains'_slide_from_the_start_A": 0.12, "largest_change_in_a_distance_under_3.5_A_from_the_start_A": 0.26, "guest's_Bader_charge_e": -0.87}, "notes_on_the_results": {"doubts": ["In r²SCAN and PBEsol and LAK this cell or the clean one lacks the second, refined self-consistent run, so their difference is less sure.", "In the transmission's longer slab r²SCAN leaves a force of 0.11 eV/Å on a relaxed atom."]}}], "the_boundary": {"about": "In r²SCAN, for the clean boundary in the periodic bicrystal. A bond joins unlike atoms within 3.23 Å. An atom is disturbed if its neighbours lie, as a root mean square, over a tenth of the shortest bond from their places in either grain.", "lattice_constants_A": [2.983, 2.983, 2.983], "energy_J_m2": 1.424, "excess_volume_A3_per_A2": 0.25, "repeat's_area_A2": 28.1, "the_boundary's_plane_is": "no mirror or glide plane", "disturbed_atoms_per_nm2": 42.6, "net_bonds_missing_per_nm2": 21.3, "shortest_distances_A": {"bicrystal": {"Al–Al": 2.65, "Al–Ru": 2.41, "Ru–Ru": 2.57}, "bulk": {"Al–Al": 2.98, "Al–Ru": 2.58, "Ru–Ru": 2.98}}}, "structure_at_3.55_guests_per_nm2": {"guest's_place_among_the_atoms_between_counted_from_0": 18, "repeat_in_the_plane_A": [[2.983, 0.0, 0.0], [0.0, 9.4332, 0.0]], "lower_crystal": {"fills_the_heights_below_A": 3.12, "vectors_A": [[2.983, 0.0, 0.0], [0.0, 9.4332, 0.0], [0.0, -2.83, 0.9433]], "atoms_A": [["Ru", -1.491, 6.69, 4.535], ["Al", 0.001, 5.746, 6.422]]}, "atoms_between_A": [["Al", 0.001, 4.799, 3.597], ["Ru", 1.493, 0.085, 3.584], ["Al", 0.001, 1.968, 4.537], ["Ru", 1.493, 6.696, 4.519], ["Al", 0.001, 8.581, 5.478], ["Ru", 1.493, 3.849, 5.487], ["Al", 0.001, 5.772, 6.377], ["Ru", 1.492, 1.028, 6.432], ["Al", 0.001, 2.862, 7.391], ["Ru", 1.492, 7.652, 7.379], ["Ru", 1.493, 4.793, 8.238], ["Al", 0.001, 0.097, 8.311], ["Al", 0.001, 6.61, 9.14], ["Ru", 1.492, 1.927, 9.375], ["Al", 0.001, 3.91, 9.978], ["Ru", 1.492, 8.423, 10.347], ["Al", 0.001, 0.877, 11.134], ["Ru", 1.492, 5.7, 11.289], ["S", 0.001, 7.464, 11.835], ["Ru", 0.001, 3.073, 12.245], ["Ru", 1.492, 1.09, 13.235], ["Al", 0.001, 5.574, 13.469], ["Al", 0.001, 8.493, 14.221], ["Ru", 1.492, 3.713, 14.239], ["Al", 0.001, 1.846, 15.217], ["Ru", 1.492, 6.593, 15.221], ["Ru", 1.492, 9.411, 16.092], ["Al", 0.001, 4.722, 16.202], ["Ru", 1.492, 2.829, 17.072], ["Al", 0.001, 7.562, 17.102], ["Al", 0.001, 0.937, 18.002], ["Ru", 1.492, 5.671, 18.064], ["Al", 0.001, 3.769, 18.971], ["Ru", 1.492, 8.506, 18.97], ["Al", 0.001, 6.616, 19.927], ["Ru", 1.492, 1.885, 19.908], ["Al", 0.001, 0.007, 20.861], ["Ru", 1.492, 4.716, 20.865]], "upper_crystal": {"fills_the_heights_above_A": 21.33, "vectors_A": [[-2.983, 0.0, 0.0], [0.0, -9.4332, 0.0], [0.0, 2.83, 0.9433]], "atoms_A": [["Ru", 1.492, 2.834, 17.085], ["Al", 0.001, 3.777, 18.971]]}}, "run_times": ["r²SCAN relaxation between two leads, in our DFT code (66 atoms): 15 s on one H200.", "r²SCAN relaxation of a bicrystal and its third vector, in our DFT code (156 atoms): 210 s on 32 vCPUs (Intel Xeon).", "r²SCAN relaxation of a bicrystal and its third vector, in our DFT code (156 atoms): 15 s on one H200.", "r²SCAN relaxation between two leads, in our DFT code, 2 runs (66 to 198 atoms): 53 to 449 s each on 32 vCPUs (AMD EPYC, Intel Xeon).", "r²SCAN transmission in our DFT code, 2 runs (102 to 306 atoms): 42 to 275 s each on one H100.", "PBEsol transmission in our DFT code (306 atoms): 238 s on one H100.", "LAK transmission in our DFT code (306 atoms): 307 s on one H100.", "PBEsol transmission in our DFT code, 2 runs (102 atoms): 696 to 785 s each on 32 vCPUs (Intel Xeon).", "LAK transmission in our DFT code, 2 runs (102 atoms): 529 to 1,128 s each on 32 vCPUs (AMD EPYC, Intel Xeon).", "r²SCAN relaxation of a bicrystal and its third vector, in our DFT code, 2 runs (52 atoms): 48 to 54 s each on 16 vCPUs (AMD EPYC).", "r²SCAN transmission in our DFT code (102 atoms): 770 s on 32 vCPUs (AMD EPYC)."]}